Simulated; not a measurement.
{"formula": "CrAu12Zn3", "space_group": "P4/mmm", "property": "band gap", "method": {"name": "HSE06, without phonons or spin–orbit coupling", "program": "dft", "known_error": "In our tests HSE06 closed several narrow gaps, of up to 0.3 eV, and an optical one of 0.75 eV. A zero can also be false where the real crystal has a lower symmetry."}, "notes": ["The remaining notes are on the crystal's structure and ground state.", "r²SCAN puts the magnetic metals Cr, Fe and Co too low in energy beside many of their compounds, so one that has been made can seem unstable, most of all where that element is among its competing phases.", "r²SCAN can give a metal moments that are too large, or that the real one lacks, and can choose the wrong order."], "caution": "The crystal's structure or ground state is in some doubt; see the notes after the results.", "values": {"band_gap_eV": 0.0}, "structure": {"cell": {"a": 4.06, "c": 16.272}, "sites": [["Cr", "1a", 0, 0, 0], ["Au", "1c", 0.5, 0.5, 0], ["Au", "1d", 0.5, 0.5, 0.5], ["Au", "2h", 0.5, 0.5, 0.2515], ["Au", "4i", 0, 0.5, 0.1266], ["Au", "4i", 0, 0.5, 0.3756], ["Zn", "1b", 0, 0, 0.5], ["Zn", "2g", 0, 0, 0.25]], "relaxed_in": "r²SCAN", "starting_structure": "a calculated one from the Alexandria database"}, "ground_state": {"method": "r²SCAN", "program": "dft", "energy_above_hull_meV_per_atom": 31, "band_gap_eV": 0.0, "band_gap_with_spin_orbit_eV": 0.0, "magnetic_order": "ferromagnetic", "kind_of_order_is_decided_in_this_method": false}, "notes_on_the_results": {"notes": ["Neither spin has a gap at the Fermi level in HSE06.", "The remaining notes are on the crystal's structure and ground state.", "The magnetic order is undecided, since the lowest states are too close to rank with confidence."]}, "run_times": {"this_property": ["HSE06 single point with band energies (16 atoms, 50 k-points, bands at 11 k-points, spin-polarised): 72 s on 16 vCPUs (Intel Xeon).", "HSE06 single point (16 atoms, 50 k-points, spin-polarised): 55 s on 16 vCPUs (Intel Xeon).", "Together these used 34 vCPU-minutes."]}}